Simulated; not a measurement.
{"formula": "Rb2TlCrF6", "space_group": "Fm-3m", "property": "refractive index and optical absorption", "method": {"name": "r²SCAN+U by independent particles, moved to HSE06's gap, without excitons, local fields, phonons or spin–orbit coupling", "program": "dft", "known_error": "We have no test on magnets, and in our tests on 54 other crystals with direct gaps over 1.2 eV, it missed the refractive index measured below the gap by 3% on average."}, "notes": ["In a magnet one shift for all transitions is crude, and those within an ion's own shell, which colour many such crystals, are missing. If p, d or f levels of Tl form a band edge, spin–orbit coupling mixes them, which can brighten a weak or forbidden transition, though not one that parity forbids, and can shrink the spread between polarisations.", "Spin–orbit coupling, which is left out, narrows the band gap by an estimated 0.18 eV, and may move the onsets by as much.", "The onsets share the error of HSE06's gap. In our tests on 44 magnetic insulators of 3d metals, HSE06 missed the measured gap, mostly an edge of absorption, by 0.7 eV on average, and was usually too wide.", "The remaining notes are on the crystal's structure and ground state.", "In our tests on five chlorides and bromides, the gap in r²SCAN with a U was up to 1.5 eV too narrow. We have tested no fluoride, whose gap may be several eV too narrow.", "With spin–orbit coupling a gap in r²SCAN+U is usually too narrow, so it needn't be nearer the real one than the gap without.", "r²SCAN+U can choose the wrong magnetic order, or give one to a crystal that really has none."], "caution": "Some of these results are doubtful; see the notes after them.", "values": {"refractive_index_at_long_wavelengths": 1.59, "electronic_permittivity": 2.51, "refractive_index_at_589_nm": 1.61, "abbe_number": 42, "onset_of_direct_absorption_at_1_per_μm_eV": 6.09, "onset_above_band_gap_eV": 0.5, "onset_of_direct_absorption_at_10_per_μm_eV": 6.15, "direct_absorption_at_589_nm_per_μm": 0, "efficiency_of_an_ideal_solar_cell_0.5_μm_thick_by_direct_absorption_percent": 0.0}, "structure": {"cell": {"a": 9.029}, "sites": [["Rb", "8c", 0.25, 0.25, 0.25], ["Tl", "4a", 0, 0, 0], ["Cr", "4b", 0.5, 0.5, 0.5], ["F", "24e", 0.288, 0, 0]], "relaxed_in": "r²SCAN+U (U = 1 eV on Cr)", "starting_structure": "a calculated one from the Materials Project"}, "ground_state": {"method": "r²SCAN+U", "program": "dft", "energy_above_hull_meV_per_atom": 18, "magnetic_order": "antiferromagnetic", "kind_of_order_is_decided_in_this_method": false}, "notes_on_the_results": {"notes": ["Every transition is moved up by 1.45 eV, which makes the least direct gap 5.65 eV, as in HSE06. The band gap in HSE06 is 5.59 eV, and without phonons nothing is absorbed between the two.", "The transition across r²SCAN+U's least direct gap is forbidden or nearly so: its Kane energy 2|p|²/m is under 0.01 eV. The first transition at that point whose mean Kane energy is 1 eV or more lies 0.46 eV higher.", "Direct absorption that is under 1 per μm, but can still matter in a thick piece, begins at the least direct gap of 5.65 eV.", "Some polarisation reaches 1 per μm at 5.67 eV, but from 5.71 to 6.08 eV none does, and only at 6.16 eV do they all. In between, the strongest absorption falls back to 0.00 per μm, at 5.96 eV.", "Up to 13 eV, the mean ε₂, smoothed by 0.1 eV, has 5 peaks, of which the lowest in energy and the most prominent are 4.0 at 6.4 eV, 3.1 at 7.6 eV, 2.4 at 8.5 eV and 3.8 at 9.6 eV.", "A weaker band lies below the main absorption, and the onset at 1 per μm may be either's.", "The remaining notes are on the crystal's structure and ground state.", "The magnetic order is undecided, since the lowest states are too close to rank with confidence.", "The gap depends on the order: in r²SCAN+U and on the same k-points, another state, with a net moment of 3.0 μB per formula unit, has a gap that is 0.19 eV narrower."]}, "run_times": {"this_property": ["HSE06 single point with band energies (20 atoms, 16 k-points, bands at 3 k-points, spin-polarised): 43 s on 16 vCPUs (Intel Xeon).", "r²SCAN+U single point with independent-particle optics (20 atoms, 108 k-points, 170 bands, k·p interpolation between the k-points, spin-polarised): 55 s on 16 vCPUs (Intel Xeon).", "r²SCAN+U single point with independent-particle optics (20 atoms, 108 k-points, 1 k-point for the optics, 50 empty bands, spin-polarised): 37 s on 16 vCPUs (Intel Xeon).", "Together these used 36 vCPU-minutes."]}}